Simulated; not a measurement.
{"formula": "MnFe(BO3)2", "space_group": "P-1", "property": "surface energy and band edges", "of": {"face": "(1 1 -1)", "termination": "2 O, with MnFeB2O2 at 0.83 Å beneath it as cut"}, "method": {"name": "r²SCAN+U (U = 1.7 eV on Mn and 2.5 eV on Fe) on a slab, with HSE06 for the band edges that are marked so", "program": "dft", "known_error": "Magnets with a gap are untested, and on ten faces of other crystals ionisation energies were on average 0.8 eV too low in r²SCAN and 0.4 eV off in HSE06, and up to 1.7 and 1.1 too low. No slab in those tests had a U."}, "notes": ["The slab was started in the crystal's magnetic order, and no other was tried at the face.", "The moments are sizes, for each element's outermost atoms, however deep those lie. Each is within a sphere whose radius is about 0.4 of its atom's shortest bond, so a change in that bond at the face changes the value by that alone.", "The cut breaks 5.9 Fe–O (1.97 Å) and 5.9 Mn–O (1.96 Å) bonds per nm², for the two new faces together.", "The slab is bare and stoichiometric. A learned potential (PET-OMat) chose its cut and starting positions, from which r²SCAN+U relaxed it, with its middle held. A reconstruction may have been missed.", "The remaining notes are on the crystal's structure and ground state.", "In our tests on oxides, the gap in r²SCAN with a U missed measured ones by 0.5 eV on average, and was about as often too wide as too narrow.", "r²SCAN+U can choose the wrong magnetic order, or give one to a crystal that really has none.", "With a U, an order of the d orbitals can distort a crystal far more than it really does."], "caution": "Some of these results are doubtful; see the notes after them.", "structure": {"cell": {"a": 4.577, "b": 4.613, "c": 5.45, "alpha": 89.64, "beta": 66.17, "gamma": 61.84}, "sites": [["Mn", "1a", 0, 0, 0], ["Fe", "1g", 0, 0.5, 0.5], ["B", "2i", 0.488, 0.7596, 0.2478], ["O", "2i", 0.1981, 0.0521, 0.2423], ["O", "2i", 0.2102, 0.236, 0.7552], ["O", "2i", 0.4762, 0.471, 0.2603]], "relaxed_in": "r²SCAN+U (U = 1.7 eV on Mn and 2.5 eV on Fe)", "starting_structure": "a calculated one from the Open Quantum Materials Database", "slab": {"atoms": 60, "thickness_A": 16.0, "surface_cell": {"a": 4.72, "b": 7.16, "gamma": 92.4}}}, "values": {"surface_energy_J_per_m2": 0.74, "ionisation_energy_eV": 6.79, "electron_affinity_eV": 6.07, "ionisation_energy_hse06_eV": 7.66, "electron_affinity_hse06_eV": 5.64, "gap_at_face_eV": 0.72, "tensile_surface_stress_averaged_over_directions_N_per_m": 3.7, "outer_atoms_move_out_from_slab_middle_A": {"O": -0.07}, "moment_within_spheres_of_topmost_atoms_μB": {"Fe": 3.86, "Mn": 3.34}, "their_moment_within_spheres_in_the_crystal_μB": {"Fe": 4.01, "Mn": 3.37}}, "ground_state": {"method": "r²SCAN+U", "program": "dft", "energy_above_hull_meV_per_atom": 10, "magnetic_order": "ferrimagnetic"}, "notes_on_the_results": {"notes": ["In HSE06 the crystal and the slab may have their open shells in different states, so its band edges are less sure.", "In the slab's middle, the orbitals that have a U started from the crystal's own filling. Near its faces they went on from a thinner slab's, which had started from that too. The free atoms were slightly shaken. Some or all of the outer Mn ions ended in another filling than the crystal's. The outer ions' other fillings weren't searched, and one may lie lower.", "The remaining notes are on the crystal's structure and ground state.", "The crystal's relaxation began in space group R-3 with 10 atoms in the primitive cell, and didn't keep that symmetry."]}, "run_times": {"this_property": ["The learned potential PET-OMat, first guess at the structure, which DFT may not use (10 atoms): 9 s on 4 vCPUs (AMD EPYC).", "The learned potential PET-OMat, screening and relaxations of candidate slabs, 3 runs (at most 96 atoms): from 66 s (1 face) to 6.0 min (14 faces) on 16 vCPUs, summing to 8.8 min.", "r²SCAN+U relaxation in a fixed cell, 9 runs (spin-polarised): from 19 s (10 atoms, 364 k-points, 6 steps) to 2.4 min (40 atoms, 20 k-points, cell with vacuum, 7 steps) on 16 vCPUs, summing to 10 min.", "r²SCAN+U single point, 12 runs (spin-polarised): from 8 s (10 atoms, 312 k-points) to 2.5 min (60 atoms, 24 k-points, cell with vacuum) on 16 vCPUs, summing to 10 min.", "r²SCAN+U single point with band energies, 4 runs (spin-polarised): from 15 s (10 atoms, 210 k-points, bands at 1 k-point) to 2.2 min (60 atoms, 24 k-points, bands at 29 k-points, cell with vacuum) on 16 vCPUs, summing to 6.0 min.", "r²SCAN+U single point with band energies (10 atoms, 100 k-points, bands at 1 k-point, spin-polarised): 13 s on 4 vCPUs (Intel Xeon).", "HSE06 single point with band energies (10 atoms, 100 k-points, bands at 5 k-points, spin-polarised): 33 s on 16 vCPUs (Intel Xeon).", "HSE06 single point, 3 runs (40 atoms, 12 k-points, spin-polarised, cell with vacuum): 22 to 68 min each on 16 vCPUs, summing to 2.4 h.", "Together these used 47 vCPU-hours.", "These runs were for 3 cuts of its faces together."]}}